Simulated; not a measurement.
{"material": "amorphous ZrSiO₄", "defect": "Fe in place of Si", "method": "These results are calculated by density functional theory, in the hybrid HSE06 unless a key names another functional. The film is modelled by 6 periodic cells, with no surface, which were chosen from 8 for a low energy, a wide gap and few dangling bonds. First the learned potential PET-MAD-S 1.6 quenched them from the melt at about 70 K/ps, with springs to keep hot anions from pairing. r²SCAN then aged each by keeping whichever of over 100 local disturbances lowered it, and r²SCAN+rVV10 relaxed it to zero stress. Plain r²SCAN then relaxed its atoms once more. Each site is a random Si atom of a cell. The film only relaxes about the defect, and isn't melted or annealed with it, so an impurity that was there during growth may be bonded otherwise. Our plane-wave PAW DFT code relaxed each charge at fixed volume and spin, first in r²SCAN (500 eV) from distorted starts and from the neighbouring charges' structures, and then in HSE06 (450 eV) from the best of those, at Γ. Spin–orbit coupling and zero-point motion are left out. Charged cells have Kumagai and Oba's correction, and vertical levels that of Gake et al., both in our own code, with the film's dielectric constants from perturbation theory in r²SCAN, at Γ in one to three of its cells.", "known_error": "In our tests, mostly on vacancies, H and main-group guests in oxides and nitrides, a site's thermodynamic level in HSE06 moved by 0.05 eV in VASP at the same structures (root mean square), by 0.2 in a cell four times as large, and by 0.2 with 60% more starts, which moved a mean of six sites by 0.1. Most hardly moved, and a few by 1 eV or more. Those starts moved HSE06's vertical levels by 0.4 eV, and formation energies in both HSE06 and r²SCAN by 0.2, apart from two sites in Si₃N₄. Where we compared them, HSE06's gaps of such cells lay from about 1.5 eV under measured ones (SiO₂ and AlN) to about 1 over (Nb₂O₅), so whether a level near an edge is in a real film's gap isn't settled.", "check_against_measurements": "In HSE06, eleven vertical levels in amorphous oxides were 0.9 eV from measured absorption, photoemission and detrapping energies (root mean square), which misses our bar of 0.6, though an absorption also has the attraction that these leave out. The error in a change was 1.2 eV, against 2.1 for predicting none. HSE06's thermodynamic levels in two silicate glasses failed against redox potentials in melts: under 80% of pairs were in order, and changes were worse than predicting none. A melt compensates each charge and these cells don't, and the errors follow the defect's charge, by about 1 eV for each unit.", "definitions": "A level is the Fermi level at which two relaxed charges are equal in energy, whatever barrier lies between them. A vertical level keeps the atoms of its first charge, and has no attraction between electron and hole. Each method's edges are its own highest filled and lowest empty levels of the same cell with nothing added. They can be tail states, and they and the film's own traps can lie on the miscoordinated atoms that a fast quench leaves. U is the level at which a charge gains an electron less that at which it loses one. It is given only at sites where every carrier is on or beside the defect, and the spin on the Fe changes in both steps with no bond between anions made or broken, so its mean needn't be the difference of the mean levels. A carrier counts as spread if under about half of it lies in a sphere of 15 atoms' volume. So small a cell can't hold a shallow, hydrogen-like state. A state with no unpaired electron is spin-restricted. Each method has its own state of each charge, which is the lowest that it found, except that one with a spread carrier has to be 0.7 eV lower to count, and one with a carrier trapped elsewhere 0.5 eV. Charges that weren't tried can be lower, as the film itself can trap further carriers. A bond is any contact within 0.45 Å of the covalent radii's sum that no third atom bridges at over 80°. Formation energies have the Fermi level at the method's own valence edge, and exchange atoms with bcc Fe and Si. They leave out what the glass itself gained, where undoing the defect shows a gain. If the Fe held all the change, its formal valence would be the charge plus 4. An atom's spin or share is that in its Voronoi cell.", "charges_tried": ["+1", "0", "−1", "−2", "−3"], "site": "2 of 6", "place_angstrom": [8.86, 4.54, 0.78], "bonds_of_the_Si_that_was_there_in_r2scan": "O at 1.60, O at 1.61, O at 1.64, O at 1.68 Å", "the_host_cells_atoms_by_number_of_bonds_in_r2scan": {"O": {"2": 32, "3": 39, "4": 1}, "Si": {"4": 18}, "Zr": {"5": 3, "6": 7, "7": 8}}, "structure_before_relaxing_made_from_the_r2scan_host": {"lattice_angstrom": [[11.028, 0.114, 0.381], [0.112, 11.26, 0.017], [0.367, 0.01, 11.612]], "positions_angstrom": {"O1": [5.9, 6.84, 2.68], "O2": [11.51, 11.15, 10.94], "O3": [-0.08, 6.08, 7.48], "O4": [7.45, 10.49, 5.19], "O5": [1.99, 9.55, 8.91], "O6": [4.42, 2.88, 4.65], "O7": [8.17, 1.47, 6.29], "O8": [6.18, 8.03, 11.2], "O9": [11.1, 9.07, 1.96], "O10": [3.85, 5.33, 5.72], "O11": [1.14, 10.84, 6.61], "O12": [5.14, 4.31, 2.47], "O13": [6.89, -0.25, 10.3], "O14": [5.23, 5.64, 10.82], "O15": [6.33, 10.91, 7.71], "O16": [4.76, 4.67, 8.41], "O17": [9.39, 10.22, 3.48], "O18": [1.28, 6.15, 5.4], "O19": [2.7, 10.31, 11.41], "O20": [9.18, 3.65, 7.45], "O21": [5.06, 1.32, 9.52], "O22": [7.92, 8.37, 1.56], "O23": [2.5, 5.04, 3.43], "O24": [4.96, 10.0, 1.11], "O25": [2.21, 4.19, 0.99], "O26": [0.69, 2.37, -0.25], "O27": [0.73, 9.95, 4.07], "O28": [0.64, 6.53, 1.48], "O29": [8.57, 1.56, 2.5], "O30": [10.12, 5.06, 4.32], "O31": [0.73, 7.97, 10.87], "O32": [3.21, 3.15, 10.12], "O33": [4.71, 0.4, 5.49], "O34": [3.58, 7.67, 10.35], "O35": [8.69, 6.06, 6.06], "O36": [5.48, 9.4, 3.85], "O37": [2.67, 9.38, 2.21], "O38": [9.8, 10.63, 6.08], "O39": [6.49, 1.42, 3.72], "O40": [2.38, 7.22, 7.5], "O41": [5.49, 8.11, 7.44], "O42": [6.31, 1.74, 0.93], "O43": [1.35, 2.84, 3.07], "O44": [0.28, 8.41, 6.22], "O45": [6.96, 8.01, 5.37], "O46": [8.93, 7.3, 3.62], "O47": [3.3, 7.43, 4.28], "O48": [8.22, 8.9, 7.86], "O49": [6.65, 3.68, 10.05], "O50": [3.56, 2.24, 7.54], "O51": [9.72, -0.35, 8.96], "O52": [9.34, 9.4, 11.16], "O53": [7.37, 5.11, 3.98], "O54": [0.77, 3.35, 5.64], "O55": [2.47, 0.75, 9.19], "O56": [6.58, 3.38, 6.86], "O57": [9.16, 0.73, 11.39], "O58": [6.99, 6.0, 8.78], "O59": [2.14, 1.23, 4.93], "O60": [10.07, 3.92, 1.77], "O61": [9.07, 3.21, 11.47], "O62": [11.26, 11.65, 2.22], "O63": [9.76, 5.94, 11.79], "O64": [7.19, 10.71, 2.08], "O65": [4.05, 1.13, 2.92], "O66": [3.71, 9.79, 6.68], "O67": [3.67, 7.16, 1.07], "O68": [7.88, 1.68, 8.68], "O69": [7.44, 4.88, 1.45], "O70": [4.62, 10.0, 9.46], "O71": [3.1, 1.89, 0.81], "O72": [10.48, 1.61, 4.68], "Si73": [2.78, 5.98, 4.74], "Si74": [9.98, 10.76, 10.54], "Si75": [8.7, 5.94, 4.43], "Si76": [4.84, 7.13, 11.24], "Si77": [7.92, 2.66, 7.37], "Si78": [7.03, 1.06, 2.18], "Si79": [4.93, 1.39, 4.27], "Si80": [2.52, 2.94, 11.58], "Si81": [6.42, 5.31, 2.64], "Si82": [0.9, 2.18, 4.51], "Si83": [5.93, 5.01, 9.49], "Si84": [1.97, 10.68, 10.0], "Si85": [0.98, 7.07, 6.77], "Si86": [5.77, 11.04, 9.24], "Si87": [3.6, 1.94, 9.15], "Si88": [0.27, 9.91, 5.64], "Si89": [10.96, 10.26, 3.03], "Zr90": [4.66, 3.81, 6.65], "Zr91": [7.49, 2.06, 10.69], "Zr92": [2.79, 0.36, 6.58], "Zr93": [4.33, 8.17, 2.81], "Zr94": [1.81, 8.16, 0.52], "Zr95": [3.41, 11.06, 1.43], "Zr96": [10.44, 4.83, 6.52], "Zr97": [10.13, 1.74, 1.04], "Zr98": [8.72, 0.71, 4.54], "Zr99": [6.85, 9.54, 0.31], "Zr100": [3.47, 3.27, 2.59], "Zr101": [7.64, 8.94, 3.62], "Zr102": [0.59, 4.82, 2.38], "Zr103": [3.64, 8.48, 8.39], "Zr104": [9.83, 7.77, 0.8], "Zr105": [5.68, 9.64, 5.95], "Zr106": [8.45, 10.87, 7.6], "Zr107": [7.38, 7.28, 7.28], "Fe108": [8.86, 4.54, 0.78]}}, "gap_in_hse06_ev": 5.5, "gap_in_r2scan_ev": 4.24, "levels": [{"charges": "+1/0", "above_valence_edge_in_hse06_ev": 1.05, "below_conduction_edge_in_hse06_ev": 4.45, "above_valence_edge_in_r2scan_ev": -0.14, "notes_on_hse06": ["Here a carrier lies mainly on the film's atoms beyond the defect's first neighbours at charge +1, in a trap that the film has anyway or that the defect made."]}, {"charges": "0/−1", "above_valence_edge_in_hse06_ev": 1.71, "below_conduction_edge_in_hse06_ev": 3.79, "above_valence_edge_in_r2scan_ev": 1.52}, {"charges": "−1/−2", "above_valence_edge_in_hse06_ev": 3.7, "below_conduction_edge_in_hse06_ev": 1.8, "above_valence_edge_in_r2scan_ev": 3.08}, {"charges": "−2/−3", "above_valence_edge_in_hse06_ev": 5.56, "below_conduction_edge_in_hse06_ev": -0.06, "above_valence_edge_in_r2scan_ev": 5.09, "notes_on_hse06": ["Here it lies above the conduction edge, so charge −3 is at best metastable.", "Here a carrier lies mainly on the film's atoms beyond the defect's first neighbours at charge −3, in a trap that the film has anyway or that the defect made."]}], "vertical_levels": [{"from_charge": "0", "to_charge": "−1", "above_valence_edge_in_hse06_ev": 3.26, "below_conduction_edge_in_hse06_ev": 2.23}, {"from_charge": "−1", "to_charge": "0", "above_valence_edge_in_hse06_ev": 0.38, "below_conduction_edge_in_hse06_ev": 5.12}, {"from_charge": "−1", "to_charge": "−2", "above_valence_edge_in_hse06_ev": 4.95, "below_conduction_edge_in_hse06_ev": 0.55}, {"from_charge": "−2", "to_charge": "−1", "above_valence_edge_in_hse06_ev": 2.45, "below_conduction_edge_in_hse06_ev": 3.05}], "u_by_charge_in_hse06_ev": {"−1": 1.99}, "states_in_hse06": [{"charge": "+1", "unpaired_electrons": 3, "carriers": "some trapped elsewhere in the film", "lowest_of_the_charges_tried_at_fermi_levels": "below 1.05 eV", "formation_energy_in_r2scan_ev": 5.44, "correction_included_in_hse06_ev": 0.21, "bonds_of_the_added_Fe": "O at 1.76, O at 1.76, O at 1.76, O at 1.79 Å", "atoms_with_most_spin": [{"atom": "Fe108", "spin": 3.4}, {"atom": "O31", "spin": -0.77, "from_the_added_atom_angstrom": 4.2, "bonds": "Zr at 2.10, Zr at 2.12 Å"}, {"atom": "O28", "spin": -0.26, "from_the_added_atom_angstrom": 4.1, "bonds": "Zr at 2.02, Zr at 2.03, Zr at 2.67 Å"}, {"atom": "O69", "spin": 0.21, "from_the_added_atom_angstrom": 1.8, "bonds": "Si at 1.65, Fe at 1.76 Å"}], "other_minima": [{"uncorrected_energy_over_this_in_hse06_ev": 0.0, "unpaired_electrons": 5}, {"uncorrected_energy_over_this_in_hse06_ev": 1.02, "unpaired_electrons": 3, "carriers": "on or beside the defect"}, {"uncorrected_energy_over_this_in_hse06_ev": 0.96, "unpaired_electrons": 5, "carriers": "on or beside the defect"}, {"uncorrected_energy_over_this_in_hse06_ev": 1.1, "unpaired_electrons": 5, "carriers": "on or beside the defect"}, {"uncorrected_energy_over_this_in_hse06_ev": 1.13, "unpaired_electrons": 3, "carriers": "on or beside the defect"}, {"uncorrected_energy_over_this_in_hse06_ev": 1.42, "unpaired_electrons": 1, "carriers": "on or beside the defect"}], "unpaired_electrons_tried_in_either_method": [1, 3, 5], "starts": {"HSE06": 10, "r²SCAN": 16}, "largest_force_ev_per_angstrom": 0.055, "relaxed_positions_of_atoms_that_moved_over_0.15_angstrom": {"O5": [1.93, 9.42, 9.12], "O24": [5.01, 10.3, 0.87], "O28": [1.08, 6.7, 1.55], "O30": [10.24, 5.17, 4.23], "O31": [0.65, 7.5, 11.14], "O35": [8.67, 6.09, 5.91], "O46": [9.04, 7.45, 3.56], "O47": [3.25, 7.42, 4.43], "O51": [9.69, -0.52, 9.02], "O52": [9.46, 9.29, 11.31], "O53": [7.6, 5.12, 3.64], "O57": [9.1, 0.59, 11.42], "O60": [10.24, 3.52, 1.89], "O61": [9.09, 3.05, 11.58], "O63": [10.21, 5.85, 13.04], "O67": [3.81, 7.24, 1.07], "O69": [7.28, 5.09, 1.11], "Si75": [8.82, 6.02, 4.28], "Zr93": [4.28, 8.07, 2.95], "Zr94": [1.98, 8.2, 0.52], "Zr97": [10.2, 1.59, 1.0], "Zr102": [0.6, 4.86, 2.23], "Zr104": [9.74, 7.88, 1.31], "Fe108": [8.9, 4.39, 1.09]}}, {"charge": "0", "unpaired_electrons": 4, "carriers": "on or beside the defect", "lowest_of_the_charges_tried_at_fermi_levels": "above 1.05 eV and below 1.71 eV", "formation_energy_in_r2scan_ev": 5.3, "bonds_of_the_added_Fe": "O at 1.76, O at 1.76, O at 1.76, O at 1.78 Å", "atoms_with_most_spin": [{"atom": "Fe108", "spin": 3.38}, {"atom": "O69", "spin": 0.2, "from_the_added_atom_angstrom": 1.8, "bonds": "Si at 1.65, Fe at 1.76 Å"}, {"atom": "O61", "spin": 0.14, "from_the_added_atom_angstrom": 1.8, "bonds": "Fe at 1.76, Zr at 2.10, Zr at 2.31 Å"}, {"atom": "O63", "spin": 0.12, "from_the_added_atom_angstrom": 1.8, "bonds": "Fe at 1.76, Zr at 2.06, Zr at 2.33 Å"}], "unpaired_electrons_tried_in_either_method": [0, 2, 4], "starts": {"HSE06": 2, "r²SCAN": 15}, "largest_force_ev_per_angstrom": 0.013, "relaxed_positions_of_atoms_that_moved_over_0.15_angstrom": {"O24": [5.0, 10.26, 0.88], "O28": [1.21, 6.69, 1.79], "O30": [10.22, 5.18, 4.27], "O31": [0.65, 7.74, 11.08], "O46": [8.98, 7.44, 3.62], "O47": [3.29, 7.4, 4.43], "O53": [7.58, 5.1, 3.67], "O60": [10.24, 3.55, 1.92], "O61": [9.09, 3.09, 11.61], "O63": [10.28, 5.89, 13.01], "O67": [3.82, 7.24, 1.05], "O69": [7.32, 5.15, 1.12], "Si75": [8.78, 6.01, 4.31], "Si81": [6.43, 5.37, 2.49], "Zr93": [4.25, 8.09, 2.92], "Zr104": [9.81, 7.91, 1.09], "Fe108": [8.93, 4.44, 1.1]}}, {"charge": "−1", "unpaired_electrons": 5, "carriers": "on or beside the defect", "lowest_of_the_charges_tried_at_fermi_levels": "above 1.71 eV and below 3.70 eV", "formation_energy_in_r2scan_ev": 6.83, "correction_included_in_hse06_ev": 0.08, "bonds_of_the_added_Fe": "O at 1.81, O at 1.87, O at 1.87, O at 1.92 Å", "atoms_with_most_spin": [{"atom": "Fe108", "spin": 4.21}, {"atom": "O69", "spin": 0.21, "from_the_added_atom_angstrom": 1.8, "bonds": "Si at 1.61, Fe at 1.81 Å"}, {"atom": "O60", "spin": 0.17, "from_the_added_atom_angstrom": 1.9, "bonds": "Fe at 1.92, Zr at 2.04, Zr at 2.13 Å"}, {"atom": "O61", "spin": 0.16, "from_the_added_atom_angstrom": 1.9, "bonds": "Fe at 1.87, Zr at 2.00, Zr at 2.27 Å"}], "other_minima": [{"uncorrected_energy_over_this_in_hse06_ev": 0.42, "unpaired_electrons": 3}], "unpaired_electrons_tried_in_either_method": [1, 3, 5], "starts": {"HSE06": 2, "r²SCAN": 25}, "largest_force_ev_per_angstrom": 0.036, "relaxed_positions_of_atoms_that_moved_over_0.15_angstrom": {"O1": [5.94, 6.95, 2.83], "O8": [6.29, 8.13, 11.12], "O24": [5.03, 10.32, 0.81], "O26": [0.77, 2.21, -0.28], "O28": [1.28, 6.67, 1.76], "O31": [0.75, 7.82, 11.03], "O47": [3.26, 7.39, 4.43], "O53": [7.5, 5.12, 3.8], "O57": [9.1, 0.52, 11.49], "O60": [10.24, 3.5, 1.94], "O61": [9.22, 3.0, 11.39], "O63": [10.41, 5.91, 12.84], "O67": [3.9, 7.26, 1.06], "O69": [7.26, 5.16, 1.23], "Si76": [4.98, 7.2, 11.2], "Zr93": [4.25, 8.09, 2.94], "Zr102": [0.58, 4.89, 2.21], "Zr104": [9.86, 7.88, 1.0], "Fe108": [8.9, 4.45, 0.95]}}, {"charge": "−2", "unpaired_electrons": 4, "carriers": "on or beside the defect", "lowest_of_the_charges_tried_at_fermi_levels": "above 3.70 eV", "formation_energy_in_r2scan_ev": 9.91, "correction_included_in_hse06_ev": 0.5, "bonds_of_the_added_Fe": "O at 1.88, O at 1.97, O at 1.99, O at 2.10 Å", "atoms_with_most_spin": [{"atom": "Fe108", "spin": 3.65}, {"atom": "O69", "spin": 0.11, "from_the_added_atom_angstrom": 1.9, "bonds": "Si at 1.59, Fe at 1.88 Å"}], "unpaired_electrons_tried_in_either_method": [0, 2, 4], "starts": {"HSE06": 2, "r²SCAN": 25}, "largest_force_ev_per_angstrom": 0.02, "relaxed_positions_of_atoms_that_moved_over_0.15_angstrom": {"O1": [5.97, 7.02, 2.87], "O8": [6.34, 8.2, 11.08], "O12": [5.14, 4.47, 2.47], "O14": [5.37, 5.76, 10.72], "O19": [2.72, 10.5, 11.39], "O24": [5.05, 10.33, 0.81], "O26": [0.85, 2.08, -0.3], "O28": [1.41, 6.63, 1.74], "O31": [0.76, 7.73, 11.03], "O46": [8.93, 7.44, 3.68], "O47": [3.25, 7.39, 4.42], "O52": [9.39, 9.16, 11.01], "O53": [7.5, 5.13, 3.72], "O55": [2.41, 0.75, 9.05], "O57": [9.0, 0.35, 11.54], "O58": [7.08, 5.94, 8.67], "O60": [10.39, 3.47, 1.84], "O61": [9.25, 2.85, 11.36], "O63": [10.42, 5.94, 13.06], "O67": [3.98, 7.3, 1.05], "O69": [7.22, 5.39, 1.11], "O71": [3.26, 1.97, 0.8], "Si74": [9.94, 10.61, 10.55], "Si76": [5.04, 7.25, 11.18], "Si81": [6.43, 5.49, 2.49], "Zr93": [4.24, 8.12, 2.93], "Zr94": [1.93, 8.07, 0.57], "Zr99": [6.95, 9.72, 0.28], "Zr102": [0.56, 4.86, 2.18], "Zr104": [9.84, 7.82, 0.97]}}, {"charge": "−3", "unpaired_electrons": 3, "carriers": "some trapped elsewhere in the film", "formation_energy_in_r2scan_ev": 15.0, "correction_included_in_hse06_ev": 1.07, "bonds_of_the_added_Fe": "O at 1.88, O at 1.95, O at 1.97, O at 2.11 Å", "atoms_with_most_spin": [{"atom": "Fe108", "spin": 3.65}, {"atom": "Zr101", "spin": -0.27, "from_the_added_atom_angstrom": 5.4, "bonds": "O at 2.10, O at 2.10, O at 2.16, O at 2.25, O at 2.29, O at 2.34, O at 2.34, O at 2.45 Å"}, {"atom": "Zr99", "spin": -0.2, "from_the_added_atom_angstrom": 5.5, "bonds": "O at 1.99, O at 2.01, O at 2.13, O at 2.14, O at 2.25, O at 2.38, O at 2.79 Å"}, {"atom": "Zr93", "spin": -0.15, "from_the_added_atom_angstrom": 6.2, "bonds": "O at 1.98, O at 1.98, O at 2.08, O at 2.09, O at 2.13, O at 2.46 Å"}], "other_minima": [{"uncorrected_energy_over_this_in_hse06_ev": 0.0, "unpaired_electrons": 5}, {"uncorrected_energy_over_this_in_hse06_ev": 0.58, "unpaired_electrons": 3, "carriers": "on or beside the defect"}], "unpaired_electrons_tried_in_either_method": [1, 3, 5], "starts": {"HSE06": 3, "r²SCAN": 28}, "largest_force_ev_per_angstrom": 0.019, "relaxed_positions_of_atoms_that_moved_over_0.15_angstrom": {"O1": [6.0, 7.04, 2.9], "O8": [6.29, 8.14, 11.09], "O12": [5.14, 4.47, 2.48], "O13": [6.77, -0.15, 10.35], "O14": [5.32, 5.71, 10.72], "O19": [2.76, 10.66, 11.34], "O21": [4.94, 1.35, 9.37], "O26": [0.83, 2.07, -0.3], "O28": [1.32, 6.59, 1.76], "O31": [0.77, 7.72, 11.01], "O36": [5.33, 9.57, 4.0], "O45": [6.81, 8.01, 5.41], "O46": [8.91, 7.42, 3.73], "O50": [3.44, 2.35, 7.46], "O52": [9.36, 9.15, 11.03], "O53": [7.49, 5.1, 3.75], "O55": [2.36, 0.78, 8.98], "O57": [9.01, 0.37, 11.56], "O60": [10.36, 3.43, 1.85], "O61": [9.22, 2.85, 11.37], "O63": [10.39, 5.88, 13.06], "O67": [3.94, 7.24, 1.04], "O69": [7.2, 5.39, 1.13], "O71": [3.25, 1.98, 0.82], "Si74": [9.9, 10.59, 10.57], "Si76": [4.99, 7.2, 11.18], "Si81": [6.43, 5.5, 2.52], "Si87": [3.5, 1.99, 9.05], "Zr93": [4.4, 8.36, 2.74], "Zr94": [1.9, 8.0, 0.62], "Zr101": [7.44, 8.91, 3.54], "Zr102": [0.52, 4.81, 2.21], "Zr104": [9.85, 7.77, 0.95]}}]}